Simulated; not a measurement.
{"formula": "La3PtZn3", "space_group": "Imm2", "property": "Bader charges", "method": {"name": "r²SCAN, with Bader's analysis of the density", "program": "our DFT code", "known_error": "In our tests on over 100 crystals, our DFT code's and VASP's mean charges of an element differed by 0.01 e in the median, and by about 0.3 e at most, in perchlorates, where our DFT code's match a calculation with all the electrons."}, "notes": ["Sites are numbered by element in the order of the structure's list, and are given only where an element's atoms differ by 0.05 e or more.", "A Bader charge is not an oxidation state: in a salt it's usually smaller, and in an alloy it also counts how the atoms share the space.", "Our own script averages the atoms' charges, and gives any maximum of the density on a bond between two like atoms of a non-metal or metalloid to those atoms.", "Electrons between the atoms, as in an electride, count as an atom's unless the density has a maximum there.", "The values leave out spin–orbit coupling."], "structure": {"cell": {"a": 3.923, "b": 4.545, "c": 19.865}, "sites": [["La", "2a", 0, 0, 0], ["La", "2a", 0, 0, 0.3669], ["La", "2b", 0, 0.5, 0.1733], ["Pt", "2b", 0, 0.5, 0.6129], ["Zn", "2a", 0, 0, 0.5423], ["Zn", "2a", 0, 0, 0.8137], ["Zn", "2b", 0, 0.5, 0.7444]], "relaxed_in": "r²SCAN", "starting_structure": "a calculated one from the Alexandria database"}, "values": {"mean_charges_e": {"La": 1.26, "Pt": -1.55, "Zn": -0.74}, "charges_of_unlike_sites_e": {"La1": 1.18, "La2": 1.09, "La3": 1.51, "Zn1": -0.69, "Zn2": -1.01, "Zn3": -0.53}, "mean_basin_volumes_Å3": {"La": 25.9, "Pt": 27.4, "Zn": 24.0}}, "ground_state": {"method": "r²SCAN", "program": "our DFT code", "energy_above_hull_meV_per_atom": 52, "magnetic_order": "none"}, "run_times": {"this_property": ["Our DFT code, r²SCAN single point with Bader charges (7 atoms, 512 k-points): 59 s on 4 vCPUs (AMD EPYC)."]}}